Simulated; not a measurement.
{"formula": "LiV3O8", "space_group": "P2_1/m", "property": "relaxed structure and ground state", "method": {"name": "PBEsol", "program": "dft", "in_general": "The crystal is relaxed with density functional theory in a plane-wave PAW code, using PBEsol, a GGA functional, with spin. DFT starts from a learned potential's guess (PET-MAD or PET-OMat) where that lies near the starting structure, and from the starting structure too where the guess goes far. A few collinear magnetic orders are tried wherever a moment survives, and the relaxation keeps the starting symmetry unless such an order lowers it. All this is at 0 K, for perfectly ordered crystals, without zero-point energy, spin–orbit coupling, a Hubbard U or long-range dispersion forces."}, "values": {"volume_Å3_per_atom": 11.23, "density_g_per_cm3": 3.55, "formation_energy_eV_per_atom": -2.36, "band_gap_eV": 1.59, "least_direct_gap_eV": 1.91, "magnetic_order": "none"}, "structure": {"cell": {"a": 6.716, "b": 3.547, "c": 11.689, "beta": 104.62}, "sites": [["Li", "2e", 0.1826, 0.25, 0.1823], ["V", "2e", 0.6945, 0.25, 0.0387], ["V", "2e", 0.7298, 0.25, 0.3074], ["V", "2e", 0.8735, 0.25, 0.5813], ["O", "2e", 0.0506, 0.25, 0.4289], ["O", "2e", 0.1828, 0.25, 0.6751], ["O", "2e", 0.3939, 0.25, 0.9587], ["O", "2e", 0.5028, 0.25, 0.2212], ["O", "2e", 0.6719, 0.25, 0.4523], ["O", "2e", 0.77, 0.25, 0.6909], ["O", "2e", 0.8219, 0.25, 0.9388], ["O", "2e", 0.8717, 0.25, 0.1743]], "relaxed_in": "PBEsol", "starting_structure": "a calculated one from the Materials Project", "before_relaxation": {"space_group": "P2_1/m", "cell": {"a": 6.658, "b": 3.557, "c": 11.718, "beta": 104.44}, "sites": [["Li", "2e", 0.1839, 0.25, 0.1822], ["V", "2e", 0.6966, 0.25, 0.0385], ["V", "2e", 0.7292, 0.25, 0.307], ["V", "2e", 0.8699, 0.25, 0.5809], ["O", "2e", 0.0508, 0.25, 0.4286], ["O", "2e", 0.1827, 0.25, 0.6751], ["O", "2e", 0.3929, 0.25, 0.9582], ["O", "2e", 0.5001, 0.25, 0.2186], ["O", "2e", 0.6666, 0.25, 0.4515], ["O", "2e", 0.764, 0.25, 0.691], ["O", "2e", 0.8253, 0.25, 0.9375], ["O", "2e", 0.8752, 0.25, 0.1745]]}}, "notes_on_the_results": {"notes": ["Relaxed LiV₃O₈: space group P2_1/m, 24 atoms in the primitive cell, 11.23 Å³ per atom, 3.55 g/cm³", "Neighbours: Li has 6 O at 2.07 to 2.28 Å [LiO₆ octahedron, uneven bonds, angles 77 to 103°]. V1 has 5 O at 1.61 to 2.00 Å [distorted VO₅ square pyramid]. V2 has 6 O (1 at 1.60 and 5 at 1.83 to 2.26 Å) [VO₆ octahedron, uneven bonds, angles 73 to 107°]. V3 has 6 O (4 at 1.60 to 1.86, 1 at 2.09 and 1 at 2.38 Å) [VO₆ octahedron, uneven bonds, angles 76 to 107°]. O1 has 4 V (2 at 1.86, 1 at 2.26 and 1 at 2.38 Å, the nearest two 145° apart). O2 has 3 V (2 at 1.86 and 1 at 2.09 Å, the nearest two 144° apart). O3 has 3 V (2 at 1.87 and 1 at 2.00 Å). O4 has 1 V at 1.60 Å and 1 Li at 2.08 Å. O5 has 2 V at 1.75 and 1.83 Å (120° apart). O6 and O7 have 1 V at 1.60 to 1.61 Å and 2 Li at 2.26 to 2.28 Å. O8 has 2 V at 1.73 and 2.02 Å and 1 Li at 2.07 Å. The shortest V–V distance is 3.09 Å, Li–V 3.28 Å and Li–Li 3.55 Å.", "Formation energy: −2.360 eV per atom, from bcc Li (space group Im-3m), bcc V (space group Im-3m) and O₂ molecules.", "Magnetism: no moments survive from a start with parallel spins.", "Band gap (PBEsol): 1.59 eV, indirect, from a point near k = (0.49, 0.45, −0.48) to the zone-boundary point k = (0.5, 0, 0). The least direct gap is 1.91 eV, at the zone-boundary point k = (0.5, 0, 0). Here k is in the reciprocal axes of the conventional cell."]}, "run_times": {"this_calculation": ["The learned potential PET-OMat, first guess at the structure, which DFT may not use (24 atoms): 15 s on 4 vCPUs (AMD EPYC).", "PBEsol single point, 2 runs (24 atoms): 29 s (144 k-points) and 47 s (40 k-points, spin-polarised) on 4 vCPUs (AMD EPYC).", "PBEsol relaxation (24 atoms, 40 k-points, 10 steps): 11 s on 16 vCPUs (AMD EPYC).", "PBEsol single point with band energies (24 atoms, 40 k-points, bands at 100 k-points): 12 s on 16 vCPUs (Intel Xeon).", "PBEsol single point with band energies (24 atoms, 40 k-points, bands at 32 k-points): 16 s on 4 vCPUs (AMD EPYC).", "Together these used 13 vCPU-minutes."]}}